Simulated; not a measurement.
{"kind": "the pinning of a ferroelectric domain wall by a point defect", "material": "GaN", "phase": "wurtzite (P6₃mc), whose non-polar parent has flat hexagonal layers. That phase is assumed, and needn't be the stable one, nor switch in practice", "condition": "on its own relaxed lattice", "wall": "180° wall on (21-30), an IDB* with a kink every 2½ cells, whose step moves those kinks", "defect": "Ta in place of Ga, with a charge of +2", "site": "at (0.333, 0.667, 0) of the non-polar parent's cell", "method": "Plane-wave PAW DFT at 0 K, with no applied field and no zero-point energy, in our DFT code, whose builds are named with the runs below. The main method is r²SCAN+rVV10, on whose forces the structures were relaxed. The periodic cell has 216 sites and two walls, and is 28 Å long. Its vectors are held at the clean cell's, midway through a step. The defect repeats every 8.4 Å along the wall, one to 87 Å², and every energy is for that area. A uniform background balances its charge, with no correction. Its images make a charged sheet, whose field can attract a wall that is more polarisable than a domain. One wall was put at 8 places, 1.0 Å apart. At each, the defect began on its own site, wherever the switching had carried that, and its diffusion wasn't searched. Deep in a domain the defect lies 8.7 Å or more from either wall. Each time DFT relaxed it, the learned potential PET-MAD then relaxed 11 shaken copies, and DFT tried the lowest other forms that it found, and those from the wall's other places, if any. A wall's stated distance leaves out any slide or lean of under a fifth of a step. At its lowest place, the host's moves and any empty site count from a clean cell whose wall lies only about there, which can shift them by 0.1 Å or more. A climbing elastic band joins each place to the next. It began on the clean wall's path, and on another too where PET-MAD found a lower one from other orders of the moving rows. The values in r²SCAN, PBEsol, LDA and HSE06 are single points on the main method's structures, stretched to each one's own lattice, which tend to agree better than separate relaxations would. Our DFT code's energies are on a shifted 2×2×1 k-mesh, at a cutoff of 540 eV (510 in HSE06). Its search for lower electronic states was on for each of those points, which were closed shells, without spin.", "numerical_checks": "For 55 cases in AlN, GaN and ZnO, a cell of 1.5 or 2 times the area, with longer columns, changed 54 bindings by 0.012 eV on average (7% of their mean size, and 0.15 eV at most, though some under 0.04 eV rose by half or more), and one by 0.22 eV, or 46% (GaN's N vacancy with a charge of +3, which took another form in the wider cell). But the barrier through the defect, less the clean wall's, fell in 46 of the 47 that have one, on average by about 100% of its mean size, and in nine enough to change its sign. For three defects in PbTiO₃, at 2.25 times the area, those two changes were 27% and 87%. For six at HfO₂'s Pbca wall, at twice the area, they were 7% and 104%, and for a charged vacancy the second changed sign. At another of HfO₂'s (010) walls three bindings fell by 8 to 38%, most for a charged vacancy that had held the wall partway through a step. So barriers, and such bindings, hold only for the cell that is named. Other walls of fluorites, and the niobates, hadn't been compared so. In 16 cases VASP's bindings on the same structures differed by 4% on average. Three times as many shaken copies changed none of 15 defects in AlN, HfO₂ and PbTiO₃ by over 1 meV, but shakes can miss a lower form altogether. Only fluorites can have had such starts, and the method says if they did. ", "series": ["The 180° wall on (21-30), an IDB* with a kink every 2½ cells, whose step moves those kinks, in GaN, on its own relaxed lattice, with a defect at (0.333, 0.667, 0) of the non-polar parent's cell, in a supercell of 216 sites, changing the defect"], "lab_check": "No measured barrier or binding energy was found, nor any directly measured wall energy, so those are unchecked. The main method met five of six marks on walls' structure and gap, which were set beforehand. At GaN's (10-10) wall one domain's Ga layers lie 7.5 pm along c from the other's N layers, against a measured 8 ± 1 (7% less), and the wall expands by 4.7 pm, against 0 ± 4, which is the miss (1.7% of the planes' spacing; Labat et al., doi:10.1021/acsnano.5b03857). That plane is lower than (11-20), as is seen. The gap there is unchanged within 0.4%, where luminescence suggests a fall of 0.55% (arXiv:1607.04036). That met its mark only barely, so small changes of a gap shouldn't be trusted. In GaN with 31% Sc, the steps between facing columns are 2% larger for the metals, and 15% smaller for N, than those imaged in a film that its authors modelled at that share (arXiv:2312.08645).", "frame": "The wall lies in the xy plane, with the domain A above it and B below, and a step moves it upwards, so that B grows. From the non-polar parent, A's cations are shifted against its anions towards +x, and B's towards −x, and at a 90° wall both towards +z as well. A row is a line of atoms along x.", "meanings": "The binding energy is how far the lowest of the wall's places lies below the defect deep in the domain that it prefers. It's about zero or negative for a defect that repels the wall. The highest climb is the largest rise from any place to a later one as the wall passes, where steps beyond those calculated are taken to have the clean barrier.", "binding_energy_eV": {"r²SCAN+rVV10": 0.203, "r²SCAN": 0.2, "PBEsol": 0.199, "LDA": 0.203, "HSE06": 0.197}, "energy_deep_in_B_less_that_deep_in_A_eV": {"r²SCAN+rVV10": 0.0, "r²SCAN": 0.0, "PBEsol": 0.0, "LDA": 0.0, "HSE06": 0.0}, "clean_wall's_barrier_eV": {"r²SCAN+rVV10": 1.138, "r²SCAN": 1.135, "PBEsol": 1.095, "LDA": 1.146, "HSE06": 1.137}, "barrier_of_the_step_through_the_defect_upwards_and_downwards_eV": {"r²SCAN+rVV10": [0.685, 0.688], "r²SCAN": [0.707, 0.711], "PBEsol": [0.652, 0.656], "LDA": [0.661, 0.666], "HSE06": [0.697, 0.7]}, "highest_climb_to_pass_the_defect_upwards_and_downwards_eV": {"r²SCAN+rVV10": [1.341, 1.341], "r²SCAN": [1.334, 1.334], "PBEsol": [1.294, 1.294], "LDA": [1.349, 1.349], "HSE06": [1.334, 1.334]}, "agreement": "The methods agree on the sign of the defect's binding energy to the wall, and span 3% of the largest value. The methods agree on the sign of the barrier of the step through the defect, as the mean of its two directions, less the clean wall's, and span 12% of the largest value. The methods agree on the sign of the highest climb to pass the defect, in the harder direction, less the clean wall's barrier, and span 2% of the largest value.", "as_the_wall_passes": {"states": ["defect deep in A", "wall 3.5 Å below the defect", "top of band 1", "wall 2.4 Å below the defect", "top of band 2", "wall 1.4 Å below the defect", "top of band 3", "wall 0.3 Å below the defect", "top of band 4", "wall 0.7 Å above the defect", "top of band 5", "wall 1.7 Å above the defect", "top of band 6", "wall 2.8 Å above the defect", "top of band 7", "wall 3.8 Å above the defect", "defect deep in B"], "energies_eV": {"r²SCAN+rVV10": [0.0, 0.026, 1.113, -0.063, 0.959, -0.02, 1.053, -0.146, 0.539, -0.15, 0.818, -0.203, 0.993, -0.087, 1.08, 0.001, 0.0], "r²SCAN": [0.0, 0.026, 1.111, -0.062, 0.961, -0.013, 1.059, -0.137, 0.57, -0.141, 0.822, -0.2, 0.992, -0.087, 1.078, 0.001, 0.0], "PBEsol": [0.0, 0.022, 1.064, -0.065, 0.913, -0.029, 0.997, -0.152, 0.5, -0.156, 0.776, -0.199, 0.947, -0.087, 1.034, 0.0, 0.0], "LDA": [0.0, 0.023, 1.113, -0.066, 0.958, -0.041, 1.034, -0.167, 0.495, -0.171, 0.82, -0.203, 0.997, -0.088, 1.084, 0.0, 0.0], "HSE06": [0.0, 0.029, 1.12, -0.058, 0.971, -0.011, 1.065, -0.137, 0.56, -0.141, 0.829, -0.198, 0.999, -0.084, 1.085, 0.003, 0.0]}}, "in_r²SCAN+rVV10": {"clean_wall_energy_mJ_per_m2": 390, "single_domain": {"lattice_Å": {"a": 3.177, "c": 5.174}, "change_of_polarisation_as_the_wall_passes_by_Berry_phases_µC_per_cm2": 268.4}, "deep_in_A": {"Ta in place of Ga": {"distances_to_the_nearest_counter_ions_Å": [1.94, 1.94, 1.95, 1.95, 3.17], "Bader_charge": 2.53}, "furthest_move_of_a_host_atom": "Ga, by 0.10 Å"}, "deep_in_B": {"Ta in place of Ga": {"distances_to_the_nearest_counter_ions_Å": [1.94, 1.94, 1.95, 1.95, 3.17], "Bader_charge": 2.53}, "furthest_move_of_a_host_atom": "Ga, by 0.10 Å"}, "at_the_lowest_of_the_wall's_places": {"Ta in place of Ga": {"distances_to_the_nearest_counter_ions_Å": [1.93, 1.93, 1.95, 1.95, 3.18], "Bader_charge": 2.53}, "furthest_move_of_a_host_atom": "Ga, by 0.10 Å"}}, "from_the_last_filled_level_to_the_first_empty_one_on_the_k-mesh_deep_in_A_deep_in_B_and_at_the_lowest_place_eV": {"about": "The charged sheet bends the bands across this cell, which can narrow these by 1 eV or more, and in a squat cell its images can widen them. So they're neither the crystal's gap nor a lone defect's level.", "r²SCAN+rVV10": [2.43, 2.43, 2.45], "HSE06": [3.23, 3.23, 3.26], "with_the_walls_and_no_defect": {"r²SCAN+rVV10": 3.39, "HSE06": 4.23}}, "structure_in_r²SCAN+rVV10": {"about": "The atoms within 3.9 Å of the defect at the lowest of the wall's places, in Å from it.", "atoms": ["Ta 0.000 0.000 0.000", "N 0.598 1.806 0.317", "N 0.603 -1.212 1.374", "N -1.950 -0.010 -0.010", "N 0.614 -0.608 -1.748", "N 3.184 -0.008 -0.004", "Ga -0.005 -3.036 1.012", "Ga -2.627 1.831 0.301", "Ga -2.623 -1.264 1.396", "Ga -0.036 3.037 -1.099", "Ga 2.628 -0.616 -1.778", "Ga 2.674 1.815 0.325", "Ga 2.670 -1.230 1.401", "Ga -0.040 -2.455 -2.140", "Ga -0.038 0.627 -3.209", "Ga -2.649 -0.629 -1.817", "Ga 0.715 2.433 2.226", "Ga 0.713 -0.588 3.295", "N 0.054 1.191 3.510", "N 0.624 -3.602 -0.710", "N -1.968 -3.000 1.003", "N 0.616 2.397 -2.787", "N -1.967 3.000 -1.061", "N -1.973 0.594 -3.131", "N -1.973 -2.412 -2.095"]}, "run_times": ["r²SCAN+rVV10 relaxation of the unit cell in our DFT code, with starts or steps proposed by the learned potential PET-MAD, and its Berry phases (4 atoms): 25 s on 8 vCPUs (AMD EPYC).", "r²SCAN+rVV10 relaxations and elastic bands of a clean wall in our DFT code, with starts or steps proposed by the learned potential PET-MAD (108 atoms): 1,706 s on 8 vCPUs (AMD EPYC).", "r²SCAN+rVV10 single points in our DFT code, with a search for lower electronic states (108 atoms): 219 s on 8 vCPUs (AMD EPYC).", "r²SCAN+rVV10 relaxations and elastic bands of the clean wall in the defect's cell, in our DFT code, with starts or steps proposed by the learned potential PET-MAD (216 atoms): 3,558 s on 32 vCPUs (AMD EPYC).", "r²SCAN+rVV10 relaxations of the defect with the wall at one place, in our DFT code, with starts or steps proposed by the learned potential PET-MAD, 10 runs (216 atoms): 135 to 377 s each on 16 vCPUs (AMD EPYC, Intel Xeon).", "r²SCAN+rVV10 relaxations in our DFT code, where the defect's forms at the wall's places differed, from each other's: 6 s on 16 vCPUs (Intel Xeon).", "r²SCAN+rVV10 elastic bands of one step of the wall, in our DFT code, with starts or steps proposed by the learned potential PET-MAD, 7 runs (216 atoms): 805 to 2,979 s each on 16 vCPUs (AMD EPYC, Intel Xeon).", "r²SCAN+rVV10 single points in our DFT code, with a search for lower electronic states, 2 runs (216 atoms): 608 to 2,600 s each on 16 vCPUs (AMD EPYC).", "r²SCAN relaxation of the unit cell in our DFT code, with starts or steps proposed by the learned potential PET-MAD, and its Berry phases (4 atoms): 25 s on 8 vCPUs (AMD EPYC).", "r²SCAN single points in our DFT code, with a search for lower electronic states, 2 runs (216 atoms): 405 to 4,066 s each on 16 vCPUs (AMD EPYC, Intel Xeon).", "PBEsol relaxation of the unit cell in our DFT code, with starts or steps proposed by the learned potential PET-MAD, and its Berry phases (4 atoms): 22 s on 8 vCPUs (AMD EPYC).", "PBEsol single points in our DFT code, with a search for lower electronic states, 2 runs (216 atoms): 394 to 1,023 s each on 16 vCPUs (AMD EPYC, Intel Xeon).", "LDA relaxation of the unit cell in our DFT code, with starts or steps proposed by the learned potential PET-MAD, and its Berry phases (4 atoms): 28 s on 8 vCPUs (AMD EPYC).", "LDA single points in our DFT code, with a search for lower electronic states, 2 runs (216 atoms): 319 to 778 s each on 16 vCPUs (AMD EPYC).", "HSE06 relaxation of the unit cell in our DFT code, with starts or steps proposed by the learned potential PET-MAD (4 atoms): 28 s on 8 vCPUs (AMD EPYC).", "HSE06 single points in our DFT code, with a search for lower electronic states (216 atoms): 190 s on one H200.", "HSE06 single points in our DFT code, with a search for lower electronic states (216 atoms): 398 s on one H100."]}